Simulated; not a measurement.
{"formula": "IrGaGe", "space_group": "F-43m", "property": "Bader charges", "method": {"name": "r²SCAN, with Bader's analysis of the density", "program": "our DFT code", "known_error": "In our tests on over 100 crystals, our DFT code's and VASP's mean charges of an element differed by 0.01 e in the median, and by about 0.3 e at most, in perchlorates, where our DFT code's match a calculation with all the electrons."}, "notes": ["A Bader charge is not an oxidation state: in a salt it's usually smaller, and in an alloy it also counts how the atoms share the space.", "Our own script averages the atoms' charges, and gives any maximum of the density on a bond between two like atoms of a non-metal or metalloid to those atoms.", "Electrons between the atoms, as in an electride, count as an atom's unless the density has a maximum there.", "The values leave out spin–orbit coupling."], "values": {"mean_charges_e": {"Ir": -1.22, "Ga": 0.74, "Ge": 0.49}, "mean_basin_volumes_Å3": {"Ir": 22.3, "Ga": 13.3, "Ge": 15.7}}, "structure": {"cell": {"a": 5.898}, "sites": [["Ir", "4a", 0, 0, 0], ["Ga", "4c", 0.25, 0.25, 0.25], ["Ge", "4d", 0.75, 0.75, 0.75]], "relaxed_in": "r²SCAN", "starting_structure": "a calculated one from the Alexandria database"}, "ground_state": {"method": "r²SCAN", "program": "our DFT code", "energy_above_hull_meV_per_atom": 115, "magnetic_order": "none"}, "run_times": {"this_property": ["Our DFT code, r²SCAN single point with Bader charges (3 atoms, 16×16×16 k-mesh): 14 s on 4 vCPUs (Intel Xeon)."]}}